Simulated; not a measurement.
{"formula": "BaAg2In4", "space_group": "Cmmm", "property": "relaxed structure and formation energy", "method": {"name": "r²SCAN", "program": "dft", "known_error": "On alloys and other crystals with few anions or none in our tests, it missed measured formation enthalpies by 0.05 eV per atom and volumes by 1.5% on average. Its competing phases and elements may have used any of our builds. Put on one zero, their energies agreed within 0.13 meV per atom in nine of ten, but about one magnetic run in fifty ended in another state."}, "notes": ["A learned potential took the relaxation's first steps, and DFT finished it. No distortion of lower symmetry was looked for, except any that an order of spins or orbitals brings, so the crystal may be unstable against one.", "The hull is built from a list of measured and predicted phases of these elements, in the same method. Most of those were relaxed by a learned potential and then loosely by DFT, which in a few left the potential's cell as it was.", "In our tests the cohesive energies of 22 transition metals missed by 0.4 eV per atom on average, and a compound carries its elements' errors in proportion.", "The states at the Fermi level are averaged over about 0.1 eV.", "A label such as In1 counts that element's sites, in the structure's order.", "The formation energy is relative to bcc Ba, fcc Ag and tetragonal In.", "Our list of phases has no other structure of this formula, so none was compared."], "structure": {"cell": {"a": 4.808, "b": 16.506, "c": 4.688}, "sites": [["Ba", "2a", 0, 0, 0], ["Ag", "4j", 0, 0.4167, 0.5], ["In", "4i", 0, 0.3141, 0], ["In", "4j", 0, 0.18, 0.5]], "relaxed_in": "r²SCAN", "before_relaxation": {"source": "a calculated one from the Alexandria database", "space_group": "Cmmm", "cell": {"a": 4.881, "b": 16.207, "c": 4.848}, "sites": [["Ba", "2a", 0, 0, 0], ["Ag", "4j", 0, 0.4144, 0.5], ["In", "4i", 0, 0.3144, 0], ["In", "4j", 0, 0.1796, 0.5]]}}, "values": {"formation_energy_eV_per_atom": -0.276, "energy_above_hull_meV_per_atom": 92, "cohesive_energy_eV_per_atom": 2.76, "band_gap_eV": 0.0, "states_at_fermi_level_per_eV_per_atom": 0.34, "unenhanced_sommerfeld_coefficient_mJ_per_K2_per_mol_of_atoms": 0.81, "density_g_per_cm3": 7.25, "volume_Å3_per_atom": 26.58, "magnetic_order": "none", "dimensions_of_bonding": 3, "is_polar": false, "nearest_neighbours_Å": {"Ag–Ag": 2.75, "Ag–In": 2.89, "Ba–Ag": 3.63}, "neighbours": {"Ba": "8 Ag at 3.63 Å and 8 In (4 at 3.78 and 4 at 3.90 Å)", "Ag": "1 Ag at 2.75 Å, 4 In at 2.89 Å and 4 Ba at 3.63 Å", "In1": "2 Ag at 2.89 Å (108° apart), 8 In (2 at 3.20, 2 at 3.22 and 4 at 3.36 Å) and 2 Ba at 3.90 Å [distorted cuboctahedron]", "In2": "2 Ag at 2.89 Å (113° apart), 8 In (2 at 3.22, 2 at 3.33 and 4 at 3.36 Å) and 2 Ba at 3.78 Å"}, "lowest_mixture_of_other_formulas": [{"formula": "BaIn4", "space_group": "I4/mmm", "share_of_atoms": 0.536, "formation_energy_eV_per_atom": -0.513, "structure_is_from": "the Materials Project"}, {"formula": "Ag7In", "space_group": "Fm-3m", "share_of_atoms": 0.286, "formation_energy_eV_per_atom": -0.032, "structure_is_from": "Alexandria"}, {"formula": "BaAgIn3", "space_group": "I4mm", "share_of_atoms": 0.179, "formation_energy_eV_per_atom": -0.47, "structure_is_from": "OQMD"}], "energy_above_that_mixture_meV_per_atom": 92}, "notes_on_the_results": {"notes": ["No moments survive from a start with parallel spins."]}, "run_times": {"relaxation_and_ground_state": ["The learned potential PET-MAD, first guess at the structure, which DFT may not use (7 atoms): 10 s on 4 vCPUs (Intel Xeon).", "r²SCAN single point, 4 runs (7 atoms): from 16 s (192 k-points, light settings) to 33 s (192 k-points, spin-polarised, light settings) on 4 vCPUs (Intel Xeon), summing to 1.7 min.", "r²SCAN relaxation, 2 runs (7 atoms): 8 s (480 k-points, 5 steps) and 19 s (224 k-points, 6 steps) on 16 vCPUs.", "r²SCAN single point with band energies (7 atoms, 224 k-points, bands at 220 k-points): 8 s on 16 vCPUs (AMD EPYC).", "Together these used 17 vCPU-minutes."]}}